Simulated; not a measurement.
{"series": "A free film of a compound in the phase monoclinic (P2₁/c) with (001) faces, 6 layers of cations thick, in a 2×1 cell, at its crystal's own lattice, bare, doped with 1 × (1 Ca for the host's cation and 1 O vacancy) in the cell", "what_changes": "the compound", "about": "These values are gathered from the members' own records, and the series may have further members that aren't given here. A pair of members is compared in the methods that have both. The methods disagree on it if two put it in opposite orders, each by more than any stated margin, and it's otherwise too close to tell if one is within that margin. Signs are counted likewise. A percentage is null where the mean size is within the margin. Agreement between methods doesn't show that they're right.", "quantities": [{"quantity": "the segregation energy from the second to the top layer, in eV for each atom of the first-named dopant", "methods_and_checks": ["Single points, in VASP unless another code is named, on r²SCAN+rVV10 structures that the learned potential PET-MAD searched, at 0 K with static nuclei. One-shot HSE06 is HSE06's energy and levels on r²SCAN+rVV10's orbitals, without self-consistency. Each member is in the lowest form that was found to keep its phase and its dopants' depth, and their sites in those needn't be alike. r²SCAN+rVV10's segregation energies, against 4 estimated from annealed surfaces (Y in ZrO2 and Al2O3, Ca in MgO and Mg in Al2O3): 143% off on average (our mark is 50%), and 3 are too large in size; 4 of 4 have the right sign. This missed our marks. Their trends across dopants, and the solution energies, are unchecked. A search with twice the effort, from another seed, found a lower form, by over 0.05 eV a cell, in 3 of 35 of the dopants' depths that keep their phase. The largest gain was 1.05 eV a cell, or 70% of their mean solution energy."], "members": [{"member": "HfO2", "note": "Its record lists doubts. With the dopants in the second layer, the O vacancy has ended at or partly at the top face, so the values there include its own segregation.", "r²SCAN+rVV10": -1.355, "r²SCAN": -1.178, "PBEsol": -1.217, "LDA": -1.497, "one-shot HSE06": -0.959}, {"member": "ZrO2", "note": "Its record lists doubts. With the dopants in the second layer, the O vacancy has ended at or partly at the top face, so the values there include its own segregation.", "r²SCAN+rVV10": -1.038, "r²SCAN": -0.907, "PBEsol": -0.955, "LDA": -1.213, "one-shot HSE06": -0.737}, {"member": "Hf0.5Zr0.5O2", "note": "Its record lists doubts.", "r²SCAN+rVV10": -1.29, "r²SCAN": -1.111, "PBEsol": -1.083, "LDA": -1.433, "one-shot HSE06": -0.911}], "agreement": {"margin": 0.03, "all methods": {"on_each_member's_sign": {"agree": 3, "disagree": 0}, "on_each_pair's_order": {"agree": 3, "disagree": 0}}, "r²SCAN against r²SCAN+rVV10": {"on_each_member's_sign": {"agree": 3, "disagree": 0}, "on_each_pair's_order": {"agree": 3, "disagree": 0}, "mean_difference": 0.162, "mean_absolute_difference_as_percent_of_the_mean_size": 13.2, "mean_absolute_difference_in_changes_between_members_as_percent_of_their_mean_size": 15.1}, "PBEsol against r²SCAN+rVV10": {"on_each_member's_sign": {"agree": 3, "disagree": 0}, "on_each_pair's_order": {"agree": 3, "disagree": 0}, "mean_difference": 0.143, "mean_absolute_difference_as_percent_of_the_mean_size": 11.6, "mean_absolute_difference_in_changes_between_members_as_percent_of_their_mean_size": 39.1}, "LDA against r²SCAN+rVV10": {"on_each_member's_sign": {"agree": 3, "disagree": 0}, "on_each_pair's_order": {"agree": 3, "disagree": 0}, "mean_difference": -0.153, "mean_absolute_difference_as_percent_of_the_mean_size": 12.5, "mean_absolute_difference_in_changes_between_members_as_percent_of_their_mean_size": 10.4}, "one-shot HSE06 against r²SCAN+rVV10": {"on_each_member's_sign": {"agree": 3, "disagree": 0}, "on_each_pair's_order": {"agree": 3, "disagree": 0}, "mean_difference": 0.359, "mean_absolute_difference_as_percent_of_the_mean_size": 29.2, "mean_absolute_difference_in_changes_between_members_as_percent_of_their_mean_size": 30.0}}}, {"quantity": "the solution energy in the top layer, against the dopants' and the host's own compounds, in eV for each atom of the first-named dopant", "methods_and_checks": ["Single points, in VASP unless another code is named, on r²SCAN+rVV10 structures that the learned potential PET-MAD searched, at 0 K with static nuclei. One-shot HSE06 is HSE06's energy and levels on r²SCAN+rVV10's orbitals, without self-consistency. Each member is in the lowest form that was found to keep its phase and its dopants' depth, and their sites in those needn't be alike. r²SCAN+rVV10's segregation energies, against 4 estimated from annealed surfaces (Y in ZrO2 and Al2O3, Ca in MgO and Mg in Al2O3): 143% off on average (our mark is 50%), and 3 are too large in size; 4 of 4 have the right sign. This missed our marks. Their trends across dopants, and the solution energies, are unchecked. A search with twice the effort, from another seed, found a lower form, by over 0.05 eV a cell, in 3 of 35 of the dopants' depths that keep their phase. The largest gain was 1.05 eV a cell, or 70% of their mean solution energy."], "members": [{"member": "HfO2", "note": "Its record lists doubts. With the dopants in the second layer, the O vacancy has ended at or partly at the top face, so the values there include its own segregation.", "r²SCAN+rVV10": -0.951, "r²SCAN": -0.849, "PBEsol": -0.955, "LDA": -1.21, "one-shot HSE06": -0.814}, {"member": "ZrO2", "note": "Its record lists doubts. With the dopants in the second layer, the O vacancy has ended at or partly at the top face, so the values there include its own segregation.", "r²SCAN+rVV10": -0.648, "r²SCAN": -0.579, "PBEsol": -0.628, "LDA": -0.841, "one-shot HSE06": -0.539}, {"member": "Hf0.5Zr0.5O2", "note": "Its record lists doubts.", "r²SCAN+rVV10": -0.921, "r²SCAN": -0.826, "PBEsol": -0.959, "LDA": -1.209, "one-shot HSE06": -0.818}], "agreement": {"margin": 0.03, "all methods": {"on_each_member's_sign": {"agree": 3, "disagree": 0}, "on_each_pair's_order": {"agree": 2, "disagree": 0, "too_close_to_tell": 1}}, "r²SCAN against r²SCAN+rVV10": {"on_each_member's_sign": {"agree": 3, "disagree": 0}, "on_each_pair's_order": {"agree": 2, "disagree": 0, "too_close_to_tell": 1}, "mean_difference": 0.0887, "mean_absolute_difference_as_percent_of_the_mean_size": 10.6, "mean_absolute_difference_in_changes_between_members_as_percent_of_their_mean_size": 10.9}, "PBEsol against r²SCAN+rVV10": {"on_each_member's_sign": {"agree": 3, "disagree": 0}, "on_each_pair's_order": {"agree": 2, "disagree": 0, "too_close_to_tell": 1}, "mean_difference": -0.00733, "mean_absolute_difference_as_percent_of_the_mean_size": 2.5, "mean_absolute_difference_in_changes_between_members_as_percent_of_their_mean_size": 19.1}, "LDA against r²SCAN+rVV10": {"on_each_member's_sign": {"agree": 3, "disagree": 0}, "on_each_pair's_order": {"agree": 2, "disagree": 0, "too_close_to_tell": 1}, "mean_difference": -0.247, "mean_absolute_difference_as_percent_of_the_mean_size": 29.4, "mean_absolute_difference_in_changes_between_members_as_percent_of_their_mean_size": 31.4}, "one-shot HSE06 against r²SCAN+rVV10": {"on_each_member's_sign": {"agree": 3, "disagree": 0}, "on_each_pair's_order": {"agree": 2, "disagree": 0, "too_close_to_tell": 1}, "mean_difference": 0.116, "mean_absolute_difference_as_percent_of_the_mean_size": 13.8, "mean_absolute_difference_in_changes_between_members_as_percent_of_their_mean_size": 11.2}}}, {"quantity": "the segregation energy from the middle to the top layer, in eV for each atom of the first-named dopant", "methods_and_checks": ["Single points, in VASP unless another code is named, on r²SCAN+rVV10 structures that the learned potential PET-MAD searched, at 0 K with static nuclei. One-shot HSE06 is HSE06's energy and levels on r²SCAN+rVV10's orbitals, without self-consistency. Each member is in the lowest form that was found to keep its phase and its dopants' depth, and their sites in those needn't be alike. r²SCAN+rVV10's segregation energies, against 4 estimated from annealed surfaces (Y in ZrO2 and Al2O3, Ca in MgO and Mg in Al2O3): 143% off on average (our mark is 50%), and 3 are too large in size; 4 of 4 have the right sign. This missed our marks. Their trends across dopants, and the solution energies, are unchecked. A search with twice the effort, from another seed, found a lower form, by over 0.05 eV a cell, in 3 of 35 of the dopants' depths that keep their phase. The largest gain was 1.05 eV a cell, or 70% of their mean solution energy."], "members": [{"member": "ZrO2", "note": "Its record lists doubts. With the dopants in the second layer, the O vacancy has ended at or partly at the top face, so the values there include its own segregation.", "r²SCAN+rVV10": -1.722, "r²SCAN": -1.669, "PBEsol": -1.613, "LDA": -1.792, "one-shot HSE06": -1.659}, {"member": "Hf0.5Zr0.5O2", "note": "Its record lists doubts.", "r²SCAN+rVV10": -2.021, "r²SCAN": -1.94, "PBEsol": -1.991, "LDA": -2.226, "one-shot HSE06": -1.959}], "agreement": {"margin": 0.03, "all methods": {"on_each_member's_sign": {"agree": 2, "disagree": 0}, "on_each_pair's_order": {"agree": 1, "disagree": 0}}, "r²SCAN against r²SCAN+rVV10": {"on_each_member's_sign": {"agree": 2, "disagree": 0}, "on_each_pair's_order": {"agree": 1, "disagree": 0}, "mean_difference": 0.067, "mean_absolute_difference_as_percent_of_the_mean_size": 3.6, "mean_absolute_difference_in_changes_between_members_as_percent_of_their_mean_size": 9.4}, "PBEsol against r²SCAN+rVV10": {"on_each_member's_sign": {"agree": 2, "disagree": 0}, "on_each_pair's_order": {"agree": 1, "disagree": 0}, "mean_difference": 0.0695, "mean_absolute_difference_as_percent_of_the_mean_size": 3.7, "mean_absolute_difference_in_changes_between_members_as_percent_of_their_mean_size": 26.4}, "LDA against r²SCAN+rVV10": {"on_each_member's_sign": {"agree": 2, "disagree": 0}, "on_each_pair's_order": {"agree": 1, "disagree": 0}, "mean_difference": -0.138, "mean_absolute_difference_as_percent_of_the_mean_size": 7.3, "mean_absolute_difference_in_changes_between_members_as_percent_of_their_mean_size": 45.2}, "one-shot HSE06 against r²SCAN+rVV10": {"on_each_member's_sign": {"agree": 2, "disagree": 0}, "on_each_pair's_order": {"agree": 1, "disagree": 0}, "mean_difference": 0.0625, "mean_absolute_difference_as_percent_of_the_mean_size": 3.3, "mean_absolute_difference_in_changes_between_members_as_percent_of_their_mean_size": 0.3}}}, {"quantity": "the segregation energy from the middle to the second layer, in eV for each atom of the first-named dopant", "methods_and_checks": ["Single points, in VASP unless another code is named, on r²SCAN+rVV10 structures that the learned potential PET-MAD searched, at 0 K with static nuclei. One-shot HSE06 is HSE06's energy and levels on r²SCAN+rVV10's orbitals, without self-consistency. Each member is in the lowest form that was found to keep its phase and its dopants' depth, and their sites in those needn't be alike. r²SCAN+rVV10's segregation energies, against 4 estimated from annealed surfaces (Y in ZrO2 and Al2O3, Ca in MgO and Mg in Al2O3): 143% off on average (our mark is 50%), and 3 are too large in size; 4 of 4 have the right sign. This missed our marks. Their trends across dopants, and the solution energies, are unchecked. A search with twice the effort, from another seed, found a lower form, by over 0.05 eV a cell, in 3 of 35 of the dopants' depths that keep their phase. The largest gain was 1.05 eV a cell, or 70% of their mean solution energy."], "members": [{"member": "ZrO2", "note": "Its record lists doubts. With the dopants in the second layer, the O vacancy has ended at or partly at the top face, so the values there include its own segregation.", "r²SCAN+rVV10": -0.685, "r²SCAN": -0.762, "PBEsol": -0.658, "LDA": -0.579, "one-shot HSE06": -0.922}, {"member": "Hf0.5Zr0.5O2", "note": "Its record lists doubts.", "r²SCAN+rVV10": -0.731, "r²SCAN": -0.83, "PBEsol": -0.908, "LDA": -0.793, "one-shot HSE06": -1.048}], "agreement": {"margin": 0.03, "all methods": {"on_each_member's_sign": {"agree": 2, "disagree": 0}, "on_each_pair's_order": {"agree": 1, "disagree": 0}}, "r²SCAN against r²SCAN+rVV10": {"on_each_member's_sign": {"agree": 2, "disagree": 0}, "on_each_pair's_order": {"agree": 1, "disagree": 0}, "mean_difference": -0.088, "mean_absolute_difference_as_percent_of_the_mean_size": 12.4, "mean_absolute_difference_in_changes_between_members_as_percent_of_their_mean_size": 47.8}, "PBEsol against r²SCAN+rVV10": {"on_each_member's_sign": {"agree": 2, "disagree": 0}, "on_each_pair's_order": {"agree": 1, "disagree": 0}, "mean_difference": -0.075, "mean_absolute_difference_as_percent_of_the_mean_size": 14.4, "mean_absolute_difference_in_changes_between_members_as_percent_of_their_mean_size": 443.5}, "LDA against r²SCAN+rVV10": {"on_each_member's_sign": {"agree": 2, "disagree": 0}, "on_each_pair's_order": {"agree": 1, "disagree": 0}, "mean_difference": 0.022, "mean_absolute_difference_as_percent_of_the_mean_size": 11.9, "mean_absolute_difference_in_changes_between_members_as_percent_of_their_mean_size": 365.2}, "one-shot HSE06 against r²SCAN+rVV10": {"on_each_member's_sign": {"agree": 2, "disagree": 0}, "on_each_pair's_order": {"agree": 1, "disagree": 0}, "mean_difference": -0.277, "mean_absolute_difference_as_percent_of_the_mean_size": 39.1, "mean_absolute_difference_in_changes_between_members_as_percent_of_their_mean_size": 173.9}}}, {"quantity": "the solution energy in the middle, against the dopants' and the host's own compounds, in eV for each atom of the first-named dopant", "methods_and_checks": ["Single points, in VASP unless another code is named, on r²SCAN+rVV10 structures that the learned potential PET-MAD searched, at 0 K with static nuclei. One-shot HSE06 is HSE06's energy and levels on r²SCAN+rVV10's orbitals, without self-consistency. Each member is in the lowest form that was found to keep its phase and its dopants' depth, and their sites in those needn't be alike. r²SCAN+rVV10's segregation energies, against 4 estimated from annealed surfaces (Y in ZrO2 and Al2O3, Ca in MgO and Mg in Al2O3): 143% off on average (our mark is 50%), and 3 are too large in size; 4 of 4 have the right sign. This missed our marks. Their trends across dopants, and the solution energies, are unchecked. A search with twice the effort, from another seed, found a lower form, by over 0.05 eV a cell, in 3 of 35 of the dopants' depths that keep their phase. The largest gain was 1.05 eV a cell, or 70% of their mean solution energy."], "members": [{"member": "ZrO2", "note": "Its record lists doubts. With the dopants in the second layer, the O vacancy has ended at or partly at the top face, so the values there include its own segregation.", "r²SCAN+rVV10": 1.074, "r²SCAN": 1.091, "PBEsol": 0.985, "LDA": 0.951, "one-shot HSE06": 1.12}, {"member": "Hf0.5Zr0.5O2", "note": "Its record lists doubts.", "r²SCAN+rVV10": 1.1, "r²SCAN": 1.114, "PBEsol": 1.033, "LDA": 1.018, "one-shot HSE06": 1.141}], "agreement": {"margin": 0.03, "all methods": {"on_each_member's_sign": {"agree": 2, "disagree": 0}, "on_each_pair's_order": {"agree": 0, "disagree": 0, "too_close_to_tell": 1}}, "r²SCAN against r²SCAN+rVV10": {"on_each_member's_sign": {"agree": 2, "disagree": 0}, "on_each_pair's_order": {"agree": 0, "disagree": 0, "too_close_to_tell": 1}, "mean_difference": 0.0155, "mean_absolute_difference_as_percent_of_the_mean_size": 1.4, "mean_absolute_difference_in_changes_between_members_as_percent_of_their_mean_size": null}, "PBEsol against r²SCAN+rVV10": {"on_each_member's_sign": {"agree": 2, "disagree": 0}, "on_each_pair's_order": {"agree": 0, "disagree": 0, "too_close_to_tell": 1}, "mean_difference": -0.078, "mean_absolute_difference_as_percent_of_the_mean_size": 7.2, "mean_absolute_difference_in_changes_between_members_as_percent_of_their_mean_size": null}, "LDA against r²SCAN+rVV10": {"on_each_member's_sign": {"agree": 2, "disagree": 0}, "on_each_pair's_order": {"agree": 0, "disagree": 0, "too_close_to_tell": 1}, "mean_difference": -0.103, "mean_absolute_difference_as_percent_of_the_mean_size": 9.4, "mean_absolute_difference_in_changes_between_members_as_percent_of_their_mean_size": null}, "one-shot HSE06 against r²SCAN+rVV10": {"on_each_member's_sign": {"agree": 2, "disagree": 0}, "on_each_pair's_order": {"agree": 0, "disagree": 0, "too_close_to_tell": 1}, "mean_difference": 0.0435, "mean_absolute_difference_as_percent_of_the_mean_size": 4.0, "mean_absolute_difference_in_changes_between_members_as_percent_of_their_mean_size": null}}}]}